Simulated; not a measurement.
{"formula": "LaNiAs", "space_group": "P6_3/mmc", "property": "Bader charges", "method": {"name": "r²SCAN, with Bader's analysis of the density", "program": "our DFT code", "known_error": "In our tests on over 100 crystals, our DFT code's and VASP's mean charges of an element differed by 0.01 e in the median, and by about 0.3 e at most, in perchlorates, where our DFT code's match a calculation with all the electrons."}, "notes": ["A Bader charge is not an oxidation state: in a salt it's usually smaller, and in an alloy it also counts how the atoms share the space.", "Our own script averages the atoms' charges, and gives any maximum of the density on a bond between two like atoms of a non-metal or metalloid to those atoms.", "Electrons between the atoms, as in an electride, count as an atom's unless the density has a maximum there."], "structure": {"cell": {"a": 4.153, "c": 8.249}, "sites": [["La", "2a", 0, 0, 0], ["Ni", "2c", "1/3", "2/3", 0.25], ["As", "2d", "1/3", "2/3", 0.75]], "relaxed_in": "r²SCAN", "starting_structure": "a calculated one from the Open Quantum Materials Database"}, "values": {"mean_charges_e": {"La": 1.55, "Ni": -0.38, "As": -1.17}, "mean_basin_volumes_Å3": {"La": 21.4, "Ni": 16.4, "As": 23.8}}, "ground_state": {"method": "r²SCAN", "program": "our DFT code", "energy_above_hull_meV_per_atom": 47, "magnetic_order": "none"}, "run_times": {"this_property": ["Our DFT code, r²SCAN single point with Bader charges (6 atoms, 864 k-points): 28 s on 4 vCPUs (Intel Xeon)."]}}